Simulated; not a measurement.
{"formula": "SrAl2O4", "space_group": "P2_1", "property": "point defect", "of": {"defect": "interstitial H"}, "method": {"name": "r²SCAN supercell at one k-point, searched from several starting structures in PBEsol, corrected for its size, and set against HSE06's band edges", "program": "VASP 6.6.1, with our DFT code for the band edges and the permittivity, and pydefect 0.10.1 for the correction", "known_error": "Hydrogen's levels were 0.07 eV from measured ones on average in eight semiconductors, though in wide gaps it came out deep where a shallow state is also seen; formation energies were 0.5 eV off for Schottky and Frenkel pairs, nearly all in halides, and a like calculation of neutral oxygen vacancies was 0.8 eV off."}, "notes": ["Charges from +1 to −1 were calculated, in a supercell of 56 atoms whose images lie 9.6 Å apart. There, at one mean-value k-point, away from Γ, VASP relaxed eleven defect structures with PBEsol, and then, with r²SCAN, the best at each charge that the defect held. A relaxation stops, often at its first step in the second functional, once it is predicted to gain under 4 meV more in the first or 8 meV in the second, and that gain is counted. One that runs out of steps may have up to 50 meV left. The size correction (after Kumagai and Oba) uses a static permittivity of 7.1 to 10.6 by axis.", "Only its likeliest places were calculated, so a lower one may have been missed. Only the nearest neighbours are listed, so longer bonds may be left out. HSE06 often makes so wide a gap too narrow, by a few tenths of an eV or, in the widest, by over 2 eV, so levels may lie further from one edge or both than is given, and one just inside the true gap may be missed. The edges' error also passes into the formation energies of charged states, and of those with a shallow or localised carrier.", "The remaining notes are on the crystal's structure and ground state.", "The gap in r²SCAN is typically 20 to 30% too narrow, by our tests."], "values": {"host_band_gap_eV": 5.95, "stable_charges": [1, -1], "transition_levels": [{"charges": "+1/-1", "above_valence_band_eV": 4.08, "below_conduction_band_eV": 1.87}], "formation_energy_with_fermi_level_at_valence_band_top_eV": {"+1": -1.98, "-1": 6.19}, "formation_energy_with_fermi_level_in_mid_gap_eV": 1.0, "growth_for_these_energies": {"favours_the_defect": "most", "chemical_potentials_from_elements_at_0_K_eV": {"H": -0.71}, "in_equilibrium_with": ["H₂ gas at 1000 K and 1 bar"]}}, "structure": {"cell": {"a": 5.164, "b": 8.808, "c": 8.445, "beta": 93.5}, "sites": [["Sr", "2a", 0.199, 0, 0.0303], ["Sr", "2a", 0.2516, 0.9929, 0.4898], ["Al", "2a", 0.2, 0.323, 0.32], ["Al", "2a", 0.2222, 0.3247, 0.7082], ["Al", "2a", 0.2713, 0.6547, 0.2], ["Al", "2a", 0.2883, 0.662, 0.8099], ["O", "2a", 0.0623, 0.1985, 0.8287], ["O", "2a", 0.0979, 0.8276, 0.7941], ["O", "2a", 0.1016, 0.5093, 0.7322], ["O", "2a", 0.1181, 0.275, 0.5131], ["O", "2a", 0.3439, 0.5027, 0.3282], ["O", "2a", 0.3541, 0.6064, 0.0082], ["O", "2a", 0.4083, 0.1769, 0.2687], ["O", "2a", 0.4369, 0.8218, 0.2639]], "relaxed_in": "r²SCAN", "starting_structure": "a measured one from the Crystallography Open Database"}, "ground_state": {"method": "r²SCAN", "program": "our DFT code", "energy_above_hull_meV_per_atom": 0, "magnetic_order": "none"}, "notes_on_the_results": {"notes": ["Aligned by the mean electrostatic potential, HSE06's valence-band top lies 0.81 eV below r²SCAN's, and its conduction-band bottom 0.21 eV above r²SCAN's, whose gap is 4.92 eV with the supercell's settings. Unless it is said below, a deep level stays put while those edges move, so its depth changes by that edge's shift.", "The level (+1/−1) takes more than one electron at once (negative U), and there the charge 0 lies 0.17 eV higher with its electron self-trapped (and its self-interaction taken out).", "At a charge of +1, it has 1 O at 0.99 Å. At a charge of −1, it has 2 Al at 1.85 to 1.90 Å and 2 Sr at 2.35 to 2.64 Å.", "The following capture's numbers are only for information, and aren't settled, since one of its two states is never stable. At a charge of 0 the defect can capture a hole from the valence-band top, which frees 4.26 eV. The atoms then move, by 4.9 amu^½ Å in mass-weighted distance, and give 3.57 eV to phonons, so the emission peaks at 0.69 eV. Of that relaxation, 0.50 eV is the correction for the cell's size, mostly for the ions' polarisation beyond it. The motion and its forces are only those within the cell. By the forces that set off that motion, the phonons' mean energy is 90 meV, and so the Huang–Rhys factor is 40. That makes the band 1.34 eV wide at half its height in the cold, and 1.38 eV at 300 K. The two states' parabolas cross 0.03 eV up, which is the classical barrier to capture without light. Any error in HSE06's gap passes into these energies. This capture is at the level (+1/0), 4.26 eV above the valence-band top and 1.70 eV below the conduction-band bottom. That isn't among the levels above, since the state at a charge of 0 misses being stable by 0.17 eV where it comes nearest. In that state the electron traps itself. 39% of its orbital is on one O, with 36% on one H nearby. The O's bond to H, of 0.99 Å, lengthens by 0.58 Å, its 2 bonds to Al, of 1.87 Å, shorten by 0.09 Å, and its bond to Sr, of 2.78 Å, shortens by 0.19 Å. The O moves 0.49 Å relative to those neighbours.", "With the Fermi level at the valence-band top, the formation energy is 2.28 eV at a charge of 0. By these runs that charge is never stable.", "H₂ is taken as no richer than at 1000 K and 1 bar, and all else is at 0 K. Steam and hydrogen's other gaseous compounds are counted only as solids at 0 K, so in a crystal that hydrogen reduces easily the true formation energy is higher. With the Fermi level less than 1.98 eV above the valence-band top its energy is below zero, so it would form until it had pushed the Fermi level back."]}, "run_times": {"this_property": ["Our DFT code, r²SCAN single point (28 atoms, 24 k-points): 19 s on 4 vCPUs (AMD EPYC).", "Our DFT code, HSE06 single point with band energies (28 atoms, 16 k-points, bands at 1 k-point): 72 s on 16 vCPUs (AMD EPYC).", "Our DFT code, r²SCAN single point with band energies (28 atoms, 54 k-points, bands at 4 k-points): 8 s on 16 vCPUs (AMD EPYC).", "Our DFT code, r²SCAN DFPT Γ-point phonons, permittivity and Born charges with their ground state (28 atoms, 24 k-points, further k-points of its own for the field's response): 69 s on 16 vCPUs (AMD EPYC).", "pydefect, finite-size charge corrections, 16 runs: 2 to 3 s each on 4 vCPUs (AMD EPYC), summing to 42 s.", "Its runs, timed or not, include those on the perfect crystal, and any on an element, but not those behind its hull of competing phases."]}}